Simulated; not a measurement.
{"formula": "Cd2SiO4", "space_group": "Fddd", "property": "the elastic constants, and the bulk, shear and Young's moduli", "method": {"name": "small strains, starting from the crystal as relaxed in rev-vdW-DF2", "program": "VASP 6.6.1", "run_in": "rev-vdW-DF2", "as_run": ["VASP strained the relaxed crystal, in rev-vdW-DF2."], "by_quantity": ["bulk modulus: rev-vdW-DF2, Hill's mean"], "in_general": "The cell is strained slightly along each independent direction, its atoms are relaxed, and the elastic constants are read from the stresses, in the ground state's own method and magnetic order. The moduli are Hill's means for a dense polycrystal at 0 K. They say how a perfect crystal gives at first, and nothing of when it yields or breaks. Our DFT code, VASP or ABINIT gives the forces and stresses, and our own scripts fit the constants to them. Outside our DFT code they also relax the atoms, and they correct VASP's stress for its cutoff."}, "notes": ["VASP strained the relaxed crystal, in rev-vdW-DF2."], "values": {"bulk_modulus_in_GPa": 120, "shear_modulus_in_GPa": 41, "Young's_modulus_in_GPa": 111}, "structure": {"origin_choice": 2, "cell": {"a": 6.043, "b": 9.861, "c": 11.912}, "sites": [["Cd", "16f", 0.125, 0.4414, 0.125], ["Si", "8a", 0.125, 0.125, 0.125], ["O", "32h", 0.0305, 0.2702, 0.4492]], "relaxed_in": "rev-vdW-DF2", "starting_structure": "a calculated one from the Materials Project"}, "notes_on_the_results": {"notes": ["Elastic constants in GPa (atoms relaxed under strains of about 1%, x along a and y in the plane of a and b): C₁₁ = 181, C₁₂ = 64.6, C₁₃ = 128, C₂₂ = 151, C₂₃ = 77.4, C₃₃ = 265, C₄₄ = 21.3, C₅₅ = 52.1, C₆₆ = 39.1.", "A polycrystal, by Hill's mean: bulk modulus 120 GPa, shear modulus 41.1 GPa, Young's modulus 111 GPa, Poisson's ratio 0.35."]}, "run_times": {"this_calculation": ["The learned potential PET-OMat, finite-difference Hessian to precondition DFT's relaxation, 7 runs (14 atoms): 11 to 12 s each on 4 vCPUs (AMD EPYC), summing to 79 s.", "VASP, rev-vdW-DF2 relaxation in a fixed cell for the elastic constants, 7 runs (14 atoms, 5×5×5 k-mesh): from 3.0 min (2 steps) to 6.3 min (3 steps) on 16 vCPUs, summing to 34 min.", "Together these used 9.2 vCPU-hours."]}}